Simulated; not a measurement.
{"material": "Cmcm ZrSi₂(001) on P6₃/mmc Pr(0001)", "family": "joints between two conductors", "design": {"substrate": "Pr", "film": "ZrSi2", "fit": 1}, "method": "One abrupt interface between two stoichiometric slabs in vacuum, at 0 K, with the film strained to the substrate. Indices are on the axes of each space group's standard setting. Each crystal was relaxed beforehand in r²SCAN+rVV10 in VASP. The learned potential PET-MAD ranked its faces and endings, and with D3 chose the arrangement, and but for magnetic metals and some other magnets set the film's thinning and inner displacements and each slab's far face, which DFT holds as they are. r²SCAN+rVV10 in our DFT code (PAW, 480 eV, dipole correction) relaxed up to 6 Å on each side of the interface, and the same atoms of each slab alone, for up to three pairs of endings. The values are those of the pair with the highest work of separation less the cost of its two cuts, which is the potential's less what the bare slabs gain in DFT.", "check_against_measurements": {"summary": "The works were compared with published values for 30 pairs. The 6 pairs of solid elements, whose values rest on estimated surface energies, were 0.27 J/m² off (root mean square), but the 24 of a metal on a carbide, nitride or boride, mostly measured as liquid drops and then raised by 28% (the median by which the solid metals' calculated surface energies exceed their liquids' measured surface tensions), were 1.3 J/m² too high on average, and their differences hardly beat predicting none (1.15 against 1.26 J/m²). The work functions of 41 faces, nearly all of elements, were 0.31 eV off, and 0.11 eV too low on average. Works between other compounds, and the distance, are unchecked. About a fifth of the library was added after this comparison: most of its magnets, ordered alloys and semimetals, every crystal of over 24 atoms, and those with Pr, Nd or a noble gas.", "properties": {"work of separation": {"bar": "missed, with an error in a change of 1.18 J/m², against a bar of 0.45 and 1.44 for predicting no change", "least_change_taken_as_resolved": "1.45 J/m²"}, "contact potential": {"bar": "missed, with an error in a change of 0.41 eV, against a bar of 0.30 and 0.82 for predicting no change", "least_change_taken_as_resolved": "0.45 eV"}}}, "warnings": ["The 4f electrons of Pr are held in the core, as for a trivalent atom, by pslibrary's PAW files with an added f projector that was set by agreement with VASP.", "Nothing tests how far the two crystals would react in time, or whether this interface could be grown. Other faces, endings or oxygen contents can give very different values."], "substrate": {"formula": "Pr", "space_group": "P6_3/mmc", "lattice_lengths_A": [3.727, 3.727, 11.948], "face": "(0001)", "cells_in_the_ending": 1, "outer_planes_before_relaxing": "Pr, Pr at 3.0 Å", "bare_work_function_eV": 3.35}, "film": {"formula": "ZrSi2", "space_group": "Cmcm", "lattice_lengths_A": [3.682, 14.811, 3.664], "face": "(001)", "cells_in_the_ending": 1, "outer_planes_before_relaxing": "ZrSi₂, ZrSi₂ at 1.8 Å", "on_the_relaxed_bare_face": "each element's outermost atom lies at a depth of 0.0 Å for Si and 0.2 Å for Zr", "note": "The lattice lengths are the unstrained crystal's, and the bare levels the strained film's.", "bare_work_function_eV": 4.45}, "fit": "3 cells of ZrSi₂(001) on 7 of Pr(0001), with [100] along [11-20], in 84.2 Å² and 91 atoms; the film is strained by +1.7% and +1.2% in the plane and −0.7% along its normal", "values": {"work_of_separation_J_per_m2": 2.53, "shortest_distance_across_A": 2.87, "contact_potential_eV": 1.09}, "standard_errors": {}, "definitions": {"work_of_separation_J_per_m2": "The energy to part the interface into two relaxed slabs, with the film still strained.", "shortest_distance_across_A": "The shortest distance between an atom of the substrate and one of the film.", "contact_potential_eV": "The film's work function less the substrate's, on the bare faces that join."}, "search": ["the learned potential PET-MAD, with D3's dispersion, relaxed 32 placings, and has a work of separation of 2.76 J/m² for this one", "Pr ends, before relaxing and in one cell of its face, in Pr, Pr at 3.0 Å", "ZrSi₂ ends, before relaxing and in one cell of its face, in ZrSi₂, ZrSi₂ at 1.8 Å", "the potential has no spin, and was given La in place of Pr"], "other_endings": [], "bonding": "shortest distance across 2.87 Å (Si–Pr, the film's atom first); contacts within 1.17 times their covalent radii and 0.7 Å of both atoms' shortest: Si–Pr 19.0 per nm² at 2.87–3.43 Å, Zr–Pr 8.3 per nm² at 3.32–3.64 Å", "structure": {"cell_A": [[3.727, 0.0, 0.0], [-1.864, 22.595, 0.0], [0.0, 0.0, 35.84]], "symbols": "Pr Pr Pr Pr Pr Pr Pr Pr Pr Pr Pr Pr Pr Pr Pr Pr Pr Pr Pr Pr Pr Pr Pr Pr Pr Pr Pr Pr Zr Si Si Zr Si Si Zr Si Si Zr Si Si Zr Si Si Zr Si Si Zr Si Si Zr Si Si Zr Si Si Zr Si Si Zr Si Si Zr Si Si Zr Si Si Zr Si Si Zr Si Si Zr Si Si Zr Si Si Zr Si Si Zr Si Si Zr Si Si Zr Si Si", "substrate_atoms": 28, "positions_from_the_learned_potential_A": [[0.0, 2.15, 6.8], [-1.85, 22.59, 9.59], [1.73, 1.17, 12.45], [3.08, 0.23, 15.22], [1.87, 5.37, 6.8], [1.87, 3.22, 9.59], [-0.04, 4.22, 12.83], [1.19, 2.64, 16.25], [0.01, 8.6, 6.8], [0.01, 6.45, 9.59], [1.84, 7.55, 12.82], [3.05, 5.86, 15.37], [1.87, 11.83, 6.8], [1.87, 9.67, 9.59], [-0.24, 10.95, 12.76], [1.26, 9.24, 15.87], [0.01, 15.06, 6.8], [0.01, 12.9, 9.59], [2.17, 14.23, 12.67], [1.02, 12.92, 15.4], [1.87, 18.29, 6.8], [1.87, 16.13, 9.59], [0.77, 17.4, 12.71], [-0.77, 16.37, 15.81], [0.01, 21.51, 6.8], [0.01, 19.36, 9.59], [-1.49, 20.42, 12.54], [-0.63, 19.69, 15.38], [1.16, 20.75, 28.77], [1.16, 15.28, 29.04], [-0.7, 18.67, 28.71], [-0.7, 16.37, 27.14], [-0.7, 21.59, 27.03], [1.16, 18.56, 27.08], [1.16, 20.72, 25.22], [1.16, 15.62, 25.25], [-0.71, 18.55, 25.2], [-0.71, 16.39, 23.43], [-0.7, 21.55, 23.42], [1.16, 18.56, 23.42], [1.16, 20.72, 21.6], [1.15, 15.6, 21.62], [-0.7, 18.53, 21.65], [-0.71, 16.3, 19.79], [-0.69, 21.59, 19.79], [1.17, 18.46, 19.83], [1.18, 20.59, 18.16], [1.12, 15.23, 17.82], [-0.69, 18.49, 18.14], [-0.7, 13.22, 28.77], [3.02, 7.75, 29.04], [1.16, 11.14, 28.71], [1.16, 8.83, 27.14], [1.16, 14.06, 27.03], [-0.7, 11.03, 27.08], [-0.7, 13.19, 25.22], [3.02, 8.08, 25.25], [1.16, 11.02, 25.2], [1.16, 8.86, 23.43], [1.16, 14.02, 23.42], [-0.7, 11.03, 23.42], [-0.71, 13.2, 21.65], [3.02, 8.12, 21.64], [1.15, 11.04, 21.66], [1.16, 8.89, 19.8], [1.14, 14.01, 19.85], [-0.71, 11.03, 19.84], [-0.73, 13.19, 18.15], [3.06, 7.91, 17.82], [1.12, 11.15, 18.15], [1.16, 5.69, 28.77], [1.16, 0.22, 29.04], [3.03, 3.61, 28.71], [3.02, 1.3, 27.14], [3.02, 6.53, 27.03], [1.16, 3.49, 27.08], [1.16, 5.66, 25.22], [1.16, 0.55, 25.25], [3.02, 3.49, 25.2], [3.02, 1.33, 23.43], [3.02, 6.49, 23.42], [1.16, 3.5, 23.42], [1.17, 5.67, 21.62], [1.16, 0.57, 21.55], [3.03, 3.48, 21.59], [3.03, 1.33, 19.57], [3.04, 6.61, 19.85], [1.18, 3.52, 19.73], [1.18, 5.88, 18.16], [1.18, 0.01, 17.64], [3.04, 3.89, 18.1]], "relaxed_positions_A": [[0.0, 2.15, 6.8], [-1.85, 22.59, 9.59], [1.75, 0.92, 12.55], [3.21, -0.12, 15.48], [1.87, 5.37, 6.8], [1.87, 3.22, 9.59], [-0.05, 4.03, 12.68], [1.18, 2.64, 16.27], [0.01, 8.6, 6.8], [0.01, 6.45, 9.59], [1.67, 7.37, 12.67], [3.06, 5.83, 15.52], [1.87, 11.83, 6.8], [1.87, 9.67, 9.59], [-0.24, 10.59, 12.73], [1.26, 9.09, 15.99], [0.01, 15.06, 6.8], [0.01, 12.9, 9.59], [2.26, 14.01, 12.62], [1.05, 12.77, 15.49], [1.87, 18.29, 6.8], [1.87, 16.13, 9.59], [0.44, 17.08, 12.64], [-0.87, 16.14, 15.95], [0.01, 21.51, 6.8], [0.01, 19.36, 9.59], [-1.92, 20.33, 12.5], [-0.53, 19.5, 15.36], [1.17, 20.67, 28.91], [1.17, 15.2, 29.18], [-0.69, 18.58, 28.85], [-0.7, 16.28, 27.29], [-0.69, 21.51, 27.18], [1.17, 18.47, 27.23], [1.17, 20.63, 25.36], [1.17, 15.53, 25.39], [-0.7, 18.47, 25.35], [-0.7, 16.31, 23.57], [-0.69, 21.46, 23.57], [1.17, 18.47, 23.57], [1.18, 20.64, 21.73], [1.16, 15.5, 21.75], [-0.69, 18.44, 21.73], [-0.72, 16.2, 19.91], [-0.67, 21.47, 19.91], [1.17, 18.36, 19.89], [1.2, 20.5, 18.24], [1.1, 15.14, 17.98], [-0.68, 18.37, 18.18], [-0.69, 13.14, 28.91], [3.03, 7.67, 29.18], [1.17, 11.05, 28.85], [1.17, 8.75, 27.29], [1.17, 13.98, 27.18], [-0.69, 10.94, 27.23], [-0.69, 13.1, 25.36], [3.03, 8.0, 25.39], [1.17, 10.94, 25.35], [1.17, 8.78, 23.57], [1.17, 13.93, 23.57], [-0.69, 10.94, 23.57], [-0.71, 13.12, 21.78], [3.03, 8.02, 21.78], [1.16, 10.94, 21.77], [1.17, 8.78, 19.93], [1.14, 13.91, 19.99], [-0.71, 10.92, 19.94], [-0.74, 13.08, 18.27], [3.07, 7.84, 17.97], [1.13, 11.02, 18.26], [1.17, 5.6, 28.91], [1.17, 0.13, 29.18], [3.04, 3.52, 28.85], [3.03, 1.22, 27.29], [3.03, 6.45, 27.18], [1.17, 3.41, 27.23], [1.17, 5.57, 25.36], [1.17, 0.47, 25.39], [3.03, 3.41, 25.35], [3.03, 1.24, 23.57], [3.03, 6.4, 23.57], [1.17, 3.41, 23.57], [1.18, 5.6, 21.75], [1.18, 0.44, 21.69], [3.04, 3.4, 21.72], [3.06, 1.23, 19.74], [3.04, 6.54, 19.98], [1.19, 3.44, 19.84], [1.19, 5.79, 18.3], [1.24, 0.04, 17.85], [3.05, 3.78, 18.22]], "largest_force_eV_per_A": 0.076}, "run_times": ["structure search with the learned potential PET-MAD and D3 (91 atoms): 245 s on 16 vCPUs (AMD EPYC).", "r²SCAN+rVV10 relaxation of a slab in our DFT code, 2 runs (63 to 91 atoms): 55 to 643 s each on 16 vCPUs (AMD EPYC).", "r²SCAN+rVV10 single point of a slab in our DFT code, 2 runs (63 to 91 atoms): 58 to 146 s each on 16 vCPUs (AMD EPYC).", "r²SCAN+rVV10 relaxation of a slab in our DFT code (28 atoms): 205 s on 16 vCPUs (AMD EPYC).", "r²SCAN+rVV10 single point of a slab in our DFT code (28 atoms): 141 s on 16 vCPUs (AMD EPYC)."]}